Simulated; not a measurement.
{"formula": "TmCu2Ge2", "space_group": "I4/mmm", "property": "phonon-limited electrical resistivity", "method": {"name": "Harmonic phonons and their coupling to the electrons by linear response in r²SCAN, without spin–orbit coupling, and then the Boltzmann equation, whose result our own script scales to the converged plasma energy", "program": "our DFT code", "known_error": "In our tests it gave 0.35 to 1.6 times the measured resistivities of 37 compounds, and typically 0.85 times, but no crystal in those tests has 4f moments."}, "notes": ["The mesh of phonons stands for a supercell 11 Å wide. The electrons' smearing of 0.4 eV, with which the phonons were calculated, can hide a weak charge-density wave. For the sums over the Fermi surface, the phonons and their coupling were interpolated onto a much denser mesh.", "The resistivity that is given without an axis is the inverse of the conductivity's mean over directions, the mean free path is a mean too, and the plasma energy a root mean square.", "The 4f moments of Tm, which would scatter the carriers too, are left out.", "In our tests on 20 superconductors, λ in r²SCAN was typically 1.5 times the value inferred from experiment.", "The remaining notes are on the crystal's structure and ground state.", "Tm is calculated as trivalent, with its 4f electrons held in the core, so their moment and levels are left out. Its PAW file is pslibrary's, regenerated with an added f projector that was set by agreement with VASP."], "caution": "Some of these results are doubtful; see the notes after them.", "structure": {"cell": {"a": 3.984, "c": 10.262}, "sites": [["Tm", "2a", 0, 0, 0], ["Cu", "4d", 0, 0.5, 0.25], ["Ge", "4e", 0, 0, 0.382]], "relaxed_in": "r²SCAN", "starting_structure": "a calculated one from the Materials Project"}, "values": {"resistivity_300K_microohm_cm": 13, "resistivity_by_axis_300K_microohm_cm": {"a": 12, "c": 16}, "resistivity_rise_300K_percent_per_K": 0.35, "resistivity_77K_microohm_cm": 2.4, "resistivity_of_8nm_wire_along_best_of_three_axes_300K_microohm_cm": 36, "current_weighted_mean_free_path_300K_nm": 16, "drude_lifetime_300K_fs": 17, "electronic_thermal_conductivity_by_wiedemann_franz_300K_W_per_m_K": 55, "plasma_energy_eV": 4.7, "plasma_energy_by_axis_eV": {"a": 4.9, "c": 4.2}, "root_mean_square_fermi_speed_1e6_m_per_s": 0.85, "states_of_both_spins_at_fermi_level_per_eV_per_atom": 0.19, "electron_phonon_coupling_lambda": 0.25, "transport_electron_phonon_coupling": 0.26, "phonon_energy_below_which_half_of_the_transport_coupling_lies_meV": 12, "phonon_energy_below_which_half_of_the_resistivity_at_77K_lies_meV": 10}, "ground_state": {"method": "r²SCAN", "program": "our DFT code", "energy_above_hull_meV_per_atom": 0, "magnetic_order_without_4f_moments": "none"}, "notes_on_the_results": {"notes": ["In μΩ cm, the resistivity is 1207 times the transport coupling, λ_tr, over the square of the plasma energy in eV, times 0.97 for how fully 300 K excites the phonons, and times 0.98 for the rest: the current favours the states that scatter least, and the bands change within kT of the Fermi level. The rise with temperature and the value at 77 K are by Ziman's formula, which at 77 K lay 10 to 80% above the full Boltzmann equation in our tests.", "The wire is a square one along a, the best of three directions at right angles, whose walls scatter every electron diffusely. Wires in other directions may differ: in our two tests on cubic metals, they gave up to 7% more in NiAl, and about twice as much in ReO₃.", "The mean free path isn't scaled to the converged plasma energy, and its convergence with the mesh for the Fermi surface wasn't checked. With an eighth of the points on the mesh for the Fermi surface, the resistivity comes out within 1%, and the wire's differs by under 1%. The full mesh's density of states is within 3% of the converged one. The phonons' own mesh wasn't refined. At q = (0.5, 0, 0.5) in the reciprocal axes of the cell that is given, where a distortion would double the primitive cell, the phonons are merely interpolated, so an instability there could be missed.", "The remaining notes are on the crystal's structure and ground state.", "Learned potentials relaxed some other structures of this formula and put them higher, and DFT didn't calculate them, so one may still be lower."]}, "run_times": {"this_property": ["Our DFT code, r²SCAN single point, 2 runs (5 atoms): 7 s (128 k-points) and 14 s (1,125 k-points) on 4 vCPUs (AMD EPYC).", "Our DFT code, r²SCAN relaxation (5 atoms, 512 k-points, 4 steps): 12 s on 4 vCPUs (AMD EPYC).", "Our DFT code, r²SCAN DFPT electron–phonon coupling with its ground state, Boltzmann resistivity and Eliashberg equations (5 atoms, 432 k-points, 16-point q-mesh, 8,192-point fine k- and q-mesh): 48 min on 16 vCPUs (AMD EPYC).", "Together these used 13 vCPU-hours."]}}